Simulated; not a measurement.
{"formula": "NiRu3P8", "space_group": "P2/m", "property": "Mössbauer parameters", "of": {"nucleus": "99Ru"}, "method": {"name": "r²SCAN", "program": "dft", "known_error": "In our tests its isomer shifts missed 11 measured ones by 0.06 mm/s on average, of a range of 1.9."}, "notes": ["The parameters are for atoms at rest. Velocities are for the γ ray of 89.4 keV. The coupling is eQVzz, for the excited level's tabulated quadrupole moment Q of +231 mb (Stone, IAEA, INDC(NDS)-0833, 2021). A site's number counts its element's sites in the structure's order.", "The isomer shift is against Ru metal, from the density at the nucleus by a straight line that is fitted to the measured shifts of 11 sites. Four of those are complex ions, which we calculated in salts of our own choice. We haven't compared this nucleus's calculated couplings with measured ones.", "Where the asymmetry is near 1, the signs and Vzz's axis say little."], "structure": {"cell": {"a": 5.042, "b": 2.937, "c": 11.643, "beta": 90.08}, "sites": [["Ni", "1a", 0, 0, 0], ["Ru", "1c", 0, 0, 0.5], ["Ru", "2n", 0.4976, 0.5, 0.7544], ["P", "2m", 0.1623, 0, 0.1834], ["P", "2m", 0.1631, 0, 0.6887], ["P", "2n", 0.3265, 0.5, 0.9408], ["P", "2n", 0.3367, 0.5, 0.4358]], "relaxed_in": "r²SCAN", "starting_structure": "a calculated one, made by putting other elements into a structure from the Materials Project or the Crystallography Open Database and relaxing it with the learned potential PET-OMat"}, "values": {"sites": {"Ru1": {"isomer_shift_mm_per_s": -0.23, "quadrupole_coupling_mm_per_s": 1.31, "Vzz_1e21_V_per_m2": 16.9, "asymmetry": 0.67, "Vzz_axis": "along b"}, "Ru2": {"isomer_shift_mm_per_s": -0.25, "quadrupole_coupling_mm_per_s": 1.25, "Vzz_1e21_V_per_m2": 16.1, "asymmetry": 0.82, "Vzz_axis": "along b"}}, "mean_isomer_shift_mm_per_s": -0.24}, "ground_state": {"method": "r²SCAN", "program": "dft", "energy_above_hull_meV_per_atom": 40, "magnetic_order": "none"}, "notes_on_the_results": {"notes": ["By Löwdin's projections, Ru1's d orbitals hold 7.40 electrons, and dxy + dx²−y² − (dxz + dyz)/2 − dz² is +0.22, with z along the axis of Vzz; Ru2's d orbitals hold 7.39 electrons, and dxy + dx²−y² − (dxz + dyz)/2 − dz² is +0.21, with z along the axis of Vzz. These counts move charge from anions to cations, so they compare only between sites with like neighbours, and to about 0.03 electron. A positive imbalance makes Vzz more positive, but uneven p orbitals, which aren't counted, often outweigh it."]}, "run_times": {"this_property": ["r²SCAN single point with electric field gradients, 2 runs (12 atoms): 11 s (504 k-points) and 19 s (1,080 k-points) on 16 vCPUs (AMD EPYC).", "r²SCAN single point (12 atoms, 504 k-points): 12 s on 16 vCPUs (AMD EPYC).", "Together these used 11 vCPU-minutes."]}}